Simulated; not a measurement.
{"formula": "Hf2FeAl3", "space_group": "P6_3/mmc", "property": "magnetic ground state among collinear orders", "method": {"name": "r²SCAN", "program": "dft", "known_error": "On metals of V to Ni other than oxides and halides in our tests, it told rightly whether a magnet has a net moment or is an antiferromagnet in 82 of 96, made strong magnets' net moments 14% too large on average, and gave moments to 13 of 22 that have no magnetic order. Its competing phases and elements may have used any of our builds. Put on one zero, their energies agreed within 0.13 meV per atom in nine of ten, but about one magnetic run in fifty ended in another state."}, "notes": ["The moments are spins alone, and a site's is that within a sphere whose radius is about 0.4 of its atom's shortest bond.", "The values with spin–orbit coupling rest on a further run, with no atom moved and the spins started along c. All the others leave it out.", "Plain r²SCAN's moments in the antiferromagnetic metals that we tested were about right where the measured ones are large, but 1 to 2 μB too high where those are about 2 μB or less. Plain r²SCAN also gives moments, small or large, to many metals that have no magnetic order."], "caution": "Some of these results are doubtful; see the notes after them.", "values": {"magnetic_order": "antiferromagnetic", "kind_of_order_is_decided_in_this_method": true, "net_moment_μB_per_formula_unit": 0.0, "site_moments_μB": {"Hf": [0.09, -0.09], "Fe": [2.42, -2.42]}, "with_spin_orbit": {"sizes_of_spin_moments_μB": {"Fe": 2.42}}, "without_it_on_the_same_k_points": {"sizes_of_spin_moments_μB": {"Fe": 2.42}}, "list_of_orders": [{"order": "the ground state's order (spins opposed in all of the Fe–Fe pairs at 4.20 Å and 2/3 at 5.20 Å)", "energy_meV_per_magnetic_atom": -108}, {"order": "spins opposed in half of the Fe–Fe pairs at 4.20 Å and 2/3 at 5.20 Å", "energy_meV_per_magnetic_atom": -85}, {"order": "spins opposed in none of the Fe–Fe pairs at 4.20 Å and 2/3 at 5.20 Å", "energy_meV_per_magnetic_atom": -59}, {"order": "spins opposed in all of the Fe–Fe pairs at 4.20 Å and none at 5.20 Å", "energy_meV_per_magnetic_atom": -57}, {"order": "parallel spins", "energy_meV_per_magnetic_atom": 0}]}, "structure": {"cell": {"a": 5.204, "c": 8.403}, "sites": [["Hf", "4f", "1/3", "2/3", 0.059], ["Fe", "2a", 0, 0, 0], ["Al", "6h", 0.8332, 0.6664, 0.25]], "relaxed_in": "r²SCAN", "starting_structure": "a calculated one from the Alexandria database"}, "ground_state": {"method": "r²SCAN", "program": "dft", "energy_above_hull_meV_per_atom": 0}, "notes_on_the_results": {"notes": ["By their coarse meshes of k-points, the list's energies can be several meV off.", "Spins are opposed in all of the Fe–Fe pairs at 4.20 Å and in 2/3 at 5.20 Å. The spins form alternating (102) layers, 3.1 Å apart.", "This is the lowest state found from 12 collinear starts. The list's distances and energies, per Fe, are from rougher runs with fewer k-points, on the structure relaxed from parallel spins. With the two compared states relaxed and with the full k-points, this state lies 111 meV per Fe below parallel spins. The list leaves out further states, from −24 up.", "By our own fit to the orders' energies, the couplings compete. So a non-collinear order, which this search leaves out, is likely to be lower.", "In its magnetic order, a distortion shifts atoms by up to 0.01 Å, which is averaged out in the structure that is given."]}}